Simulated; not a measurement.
{"formula": "NaCuI2Br6", "space_group": "P-1", "property": "effective masses", "method": {"name": "r²SCAN+rVV10 without spin–orbit coupling or phonons, as the bare bands' conductivity masses, averaged over each edge's carriers at 300 K", "program": "The DFT code and BoltzTraP2 26.3.1"}, "notes": ["A carrier's mass is the harmonic mean over directions.", "The distance to the next band is the least at one k-point, among the states within 0.1 eV of the edge.", "Spin–orbit coupling on its heavy atoms can change the masses markedly.", "Coordinates of k are in the reciprocal axes of the conventional cell.", "The remaining notes are on the crystal's structure and ground state.", "r²SCAN+rVV10 puts Cu's and Ag's filled d levels too high, so such a compound's gap is typically 1 to 2 eV too narrow, and can close.", "With spin–orbit coupling a gap in r²SCAN+rVV10 is usually too narrow, so it needn't be nearer the real one than the gap without."], "caution": "Some of these results are doubtful; see the notes after them.", "values": {"electron_mass_mₑ": 1.8, "electron_masses_by_direction_mₑ": {"at 7° from [10−1]": 0.7, "at 8° from the normal to the ac plane": 4.5, "at 18° from [101]": 26}, "electron_density_of_states_mass_mₑ": 5.7, "effective_density_of_conduction_states_at_300_K_per_cm3": 3.4e+20, "conduction_bottom_at": "near k = (0.13, 0.4, 0.07)", "distance_to_the_next_conduction_band_eV": 2.18, "hole_mass_mₑ": 1.6, "hole_masses_by_direction_mₑ": {"at 5° from [110]": 0.87, "at 15° from the normal to the ab plane": 1.8, "at 16° from [1−10]": 7.1}, "hole_density_of_states_mass_mₑ": 2.9, "effective_density_of_valence_states_at_300_K_per_cm3": 1.3e+20, "valence_top_at": "near k = (0.32, 0.17, 0.03)", "distance_to_the_next_valence_band_eV": 0.16}, "structure": {"cell": {"a": 6.196, "b": 7.287, "c": 8.117, "alpha": 104.32, "beta": 111.33, "gamma": 102.51}, "sites": [["Na", "1a", 0, 0, 0], ["Cu", "1g", 0, 0.5, 0.5], ["I", "2i", 0.3273, 0.7387, 0.1654], ["Br", "2i", 0.125, 0.7831, 0.4177], ["Br", "2i", 0.1926, 0.3135, 0.3647], ["Br", "2i", 0.498, 0.2745, 0.0883]], "relaxed_in": "r²SCAN+rVV10", "starting_structure": "a calculated one from the Alexandria database"}, "ground_state": {"method": "r²SCAN+rVV10", "program": "dft", "energy_above_hull_meV_per_atom": 75, "magnetic_order": "none"}, "notes_on_the_results": {"notes": ["HSE06 puts the conduction bottom at zone-boundary point k = (0, 0.5, 0), so the electrons' masses may differ from these.", "HSE06 puts the valence top at zone-boundary point k = (0.5, 0, 0), so the holes' masses may differ from these.", "The gap of these bands, 0.10 eV, is well under HSE06's with spin–orbit coupling, 0.36, so their edges may be other states than the real ones, or have other shapes.", "The remaining notes are on the crystal's structure and ground state.", "The crystal's relaxation began in space group P1 with 10 atoms in the primitive cell, and ended within 0.03 Å of the higher symmetry of space group P-1.", "Spin–orbit coupling takes the ground state's density of states at the Fermi level from 0.00 to 0.22 per eV per atom."], "on_the_method": {"known_error": "These bands' gap is far from HSE06's, which our tests don't cover, and a light band's mass can then be off by a factor of two or more."}}, "run_times": {"this_property": ["r²SCAN+rVV10 single point with band energies, 6 runs (10 atoms, 80 k-points): from 5 s (bands at 2 k-points) to 48 s (bands at 320 k-points) on 16 vCPUs, summing to 2.8 min.", "BoltzTraP2, band interpolation and Boltzmann transport (10 atoms, 5 bands, 601 irreducible k-points): 8 s on 4 vCPUs (AMD EPYC).", "Together these used 45 vCPU-minutes."]}}